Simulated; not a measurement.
{"formula": "Rb2MoO4", "space_group": "Pnma", "property": "effective masses", "method": {"name": "r²SCAN without spin–orbit coupling or phonons, as the bare bands' conductivity masses, averaged over each edge's carriers at 300 K", "program": "The DFT code and BoltzTraP2 26.3.1"}, "notes": ["A carrier's mass is the harmonic mean over directions.", "The distance to the next band is the least at one k-point, among the states within 0.1 eV of the edge.", "A density-of-states mass gives the effective density of states at 300 K, and can lie under the conductivity mass where a band isn't parabolic.", "The remaining notes are on the crystal's structure and ground state.", "A real form can lie above another if it is made at high pressure or temperature. DFT can also misrank two forms, as r²SCAN puts rutile above anatase, and hcp Co above bcc.", "In a wide-gap oxide of Ti, V, Nb, Ta, Mo or W, the gap in r²SCAN is typically 0 to 15% below the measured edge of absorption, by our tests."], "caution": "Some of these results are doubtful; see the notes after them.", "structure": {"cell": {"a": 8.115, "b": 6.341, "c": 11.11}, "sites": [["Rb", "4c", 0.0006, 0.25, 0.2078], ["Rb", "4c", 0.3364, 0.25, 0.925], ["Mo", "4c", 0.282, 0.25, 0.5806], ["O", "4c", 0.1892, 0.25, 0.4357], ["O", "4c", 0.4985, 0.25, 0.5678], ["O", "8d", 0.2154, 0.0222, 0.6586]], "relaxed_in": "r²SCAN", "starting_structure": "a calculated one from the Materials Project"}, "values": {"electron_mass_mₑ": 10, "electron_masses_by_direction_mₑ": {"along a": 7.1, "along b": 12, "along c": 14}, "electron_density_of_states_mass_mₑ": 10, "effective_density_of_conduction_states_at_300_K_per_cm3": 8.3e+20, "conduction_bottom_at": "Γ", "distance_to_the_next_conduction_band_eV": 0.0, "hole_mass_mₑ": 10, "hole_masses_by_direction_mₑ": {"along b": 6.2, "along a": 12, "along c": 21}, "hole_density_of_states_mass_mₑ": 8.1, "effective_density_of_valence_states_at_300_K_per_cm3": 5.8e+20, "valence_top_at": "Γ", "distance_to_the_next_valence_band_eV": 0.0}, "ground_state": {"method": "r²SCAN", "program": "dft", "energy_above_hull_meV_per_atom": 7, "magnetic_order": "none"}, "notes_on_the_results": {"notes": ["The remaining notes are on the crystal's structure and ground state.", "The crystal lies 7 meV per atom above another structure of this formula, a measured one (COD 2107023) in space group C2/m."], "on_the_method": {"known_error": "We have no test on bands as narrow as its electrons' and holes', whose masses depend strongly on the functional, and whose real carriers often hop as small polarons."}}, "run_times": {"this_property": ["r²SCAN single point with band energies, 5 runs (28 atoms, 18 k-points): from 12 s (bands at 26 k-points) to 59 s (bands at 320 k-points) on 16 vCPUs (AMD EPYC), summing to 2.9 min.", "BoltzTraP2, band interpolation and Boltzmann transport (28 atoms, 23 bands, 177 irreducible k-points): 6 s on 4 vCPUs (AMD EPYC).", "Together these used 47 vCPU-minutes."]}}